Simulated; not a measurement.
{"formula": "RuIr2Ga4", "space_group": "I4/mmm", "property": "Mössbauer parameters", "of": {"nucleus": "99Ru"}, "method": {"name": "r²SCAN", "program": "dft", "known_error": "In our tests its isomer shifts missed 11 measured ones by 0.06 mm/s on average, of a range of 1.9."}, "notes": ["The parameters are for atoms at rest. Velocities are for the γ ray of 89.4 keV. The coupling is eQVzz, for the excited level's tabulated quadrupole moment Q of +231 mb (Stone, IAEA, INDC(NDS)-0833, 2021).", "The isomer shift is against Ru metal, from the density at the nucleus by a straight line that is fitted to the measured shifts of 11 sites. Four of those are complex ions, which we calculated in salts of our own choice. We haven't compared this nucleus's calculated couplings with measured ones.", "Spin–orbit coupling is left out, which can move the gradients at and beside Ir. In our tests it moved some heavy elements' by next to nothing, and Bi's in Bi₂Se₃ by over half."], "structure": {"cell": {"a": 5.978, "c": 5.916}, "sites": [["Ru", "2a", 0, 0, 0], ["Ir", "4c", 0, 0.5, 0], ["Ga", "8f", 0.25, 0.25, 0.25]], "relaxed_in": "r²SCAN", "starting_structure": "a calculated one from the Alexandria database"}, "values": {"sites": {"Ru": {"isomer_shift_mm_per_s": -0.62, "quadrupole_coupling_mm_per_s": -0.28, "Vzz_1e21_V_per_m2": -3.62, "asymmetry": 0, "Vzz_axis": "along c"}}}, "ground_state": {"method": "r²SCAN", "program": "dft", "energy_above_hull_meV_per_atom": 83, "magnetic_order": "none"}, "notes_on_the_results": {"notes": ["By Löwdin's projections, Ru's d orbitals hold 7.61 electrons, and dxy + dx²−y² − (dxz + dyz)/2 − dz² is −0.31, with z along the axis of Vzz. These counts move charge from anions to cations, so they compare only between sites with like neighbours, and to about 0.03 electron. A positive imbalance makes Vzz more positive, but uneven p orbitals, which aren't counted, often outweigh it."]}, "run_times": {"this_property": ["r²SCAN single point with electric field gradients (7 atoms, 16×16×16 k-mesh): 11 s on 16 vCPUs (AMD EPYC).", "r²SCAN single point with electric field gradients (7 atoms, 1,944 k-points): 11 s on 4 vCPUs (AMD EPYC).", "r²SCAN single point (7 atoms, 864 k-points): 8 s on 4 vCPUs (AMD EPYC).", "Together these used 4.2 vCPU-minutes."]}}